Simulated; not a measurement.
{"step": "SiHCH2CHCH2* → CH2CHCH2* + SiH*", "face": "CoSi₂(110)", "about": "Part of a network of reactions for the thermal atomic layer deposition of CoSi2 on itself. The slab was cut from the crystal at rev-vdW-DF2's lattice (a = 5.349 Å), and is 7.6 Å thick, with its lowest 60% of atoms held and Co and Si outermost. In rev-vdW-DF2 its surface energy is 16% above that of the lowest face that was tried, (111), at chemical potentials midway between those of the film's equilibria with its two neighbouring solids. In rev-vdW-DF2's tests of this slab with Cl, CO and an adatom, a finer k-mesh than the energies' moved an energy of adsorption by up to 0.03 eV (1.8%), a wider cell (where the site was the same) by 0.02 eV (1.3%), and more held layers by 0.03 eV (1.8%), where the percentages are of those energies' mean size.", "method": "Plane-wave PAW DFT in our DFT code. rev-vdW-DF2 made the structures and vibrations, from starts that learned potentials proposed, and r²SCAN+rVV10, optB88-vdW and RPBE are single points on those structures. optB88-vdW is close kin to rev-vdW-DF2, so their agreement shows little, and RPBE has no dispersion, so it binds large fragments too weakly. A star marks what is adsorbed. Each fragment is alone in its cell on a clean face, where a film that grows is crowded and rough. Energies are electronic, with no zero-point energy unless they say so. The slab is Co30Si60, with its lowest 54 atoms held, in a cell of 1.21 nm² by 25 Å, with a dipole correction. Its k-mesh is 2×2 shifted for structures and 3×3 shifted for energies, which are extrapolated from a Gaussian smearing of 0.2 eV. Each energy had a search for lower electronic states. rev-vdW-DF2's also tested for a magnet, and the other methods have spin only where it found one. Wavenumbers are with the slab held still, so by the reduced mass the stretch of a bond to one of its atoms is too low, by up to about half where that atom is much the lighter. Reactants and products are each at their lowest found, and apart, from runs that aren't among those timed here. Atoms count as bonded within 1.22 times the sum of their covalent radii plus 0.1 Å, and hollows of different stacking aren't told apart.", "search": "The learned potential PET-MAD began 18 scans and 40 guesses with the bonds half made, and refined the lowest, which it also tried at 24 other places. Another learned potential climbed from 32 copies of the lowest tops. DFT tried 4 of the lowest paths, and a lower one may exist. Moves between sites and conformers are taken to be faster than the step. One calculator jumped between all these structures, which is the likely cause of any warning on its trajectory's energy.", "known_errors": ["Against 15 barriers of small molecules on Ru, Rh, Ir and NiAl, derived from measurements (three are those of functionals that match molecular beams, one of them RPBE), the mean absolute error was 0.41 eV (46% of the mean size) in rev-vdW-DF2, 0.50 (55%) in r²SCAN+rVV10, 0.35 (39%) in optB88-vdW and 0.16 (18%) in RPBE. On average rev-vdW-DF2 put the 7 from the gas 0.56 eV (77%) too low, the 5 splittings on the surface 0.29 eV (31%) too low and the 3 recombinations 0.28 eV (22%) too high. In rev-vdW-DF2, 29 differences between them of over 0.2 eV (0.87 on average) were 58% off, and 86% had the right sign. So rev-vdW-DF2 missed our pass mark (0.2 eV and 25%, with differences under 50% off and 85% right in sign). RPBE met it. Trends between faces are barely tested. No measured case had a halogen, a precursor or a large ligand, or was on Mo or a silicide.", "A random 162 steps were searched again on PET-MAD alone, about three times as hard and from another seed. In rev-vdW-DF2 its top was over 0.1 eV lower (about 14% of a typical barrier) in 24, and that much higher in 11. Only 10 of the lower ones were converged saddles that lead to the products, and those were at most 0.5 eV lower.", "As a test of the program alone, VASP made r²SCAN+rVV10 single points on the same structures for 1099 steps of smaller fragments without spin. Its barriers differed from our DFT code's by a mean 0.004 eV (0.6% of their mean size), and by at most 0.03."], "outcome": "The top is a saddle that was converged on DFT's forces, with a negative curvature along its mode. DFT relaxations from its two sides gave the structures before and after it. Those could stop at 0.05 eV/Å, so either may be a shelf and no true minimum.", "top_above_the_reactants_eV": {"rev-vdW-DF2": 1.14, "r²SCAN+rVV10": 1.14, "optB88-vdW": 1.2, "RPBE": 0.98, "range": "0.22 eV, 20% of their mean size (0.06 eV without RPBE)"}, "reaction_energy_eV": {"rev-vdW-DF2": 0.02, "r²SCAN+rVV10": -0.27, "optB88-vdW": 0.26, "RPBE": -0.09, "range": "0.53 eV, 331% of their mean size (0.53 eV without RPBE)", "signs": "differ"}, "rates": {"about": "By transition-state theory, at kT/h over the highest in free energy of the top and the two sides, with no tunnelling, diffusion or count of equivalent paths. Where two fragments meet, a constant is per site, and is to be multiplied by both coverages. The adsorbate's atoms vibrate harmonically on a rigid slab, with imaginary modes and those under 50 cm⁻¹ raised to that, which understates the entropy of what is loosely bound.", "°C": [200, 300, 400], "forward": {"rev-vdW-DF2_zero_point_change_to_the_top_eV": -0.05, "rev-vdW-DF2_prefactor_over_the_top_at_300_°C_per_s": "2.1e+14", "log10_rate_constant_per_s": {"rev-vdW-DF2": [2.6, 4.8, 6.3], "r²SCAN+rVV10": [2.6, 4.7, 6.3], "optB88-vdW": [2.0, 4.2, 5.8], "RPBE": [4.3, 6.2, 7.5], "range": [2.3, 2.0, 1.7], "range_without_RPBE": [0.6, 0.6, 0.5]}}, "backward": {"rev-vdW-DF2_zero_point_change_to_the_top_eV": -0.02, "rev-vdW-DF2_prefactor_over_the_top_at_300_°C_per_s": "4.7e+13", "log10_rate_constant_per_s": {"rev-vdW-DF2": [1.9, 4.0, 5.5], "r²SCAN+rVV10": [-1.3, 1.4, 3.2], "optB88-vdW": [3.8, 5.6, 6.8], "RPBE": [2.4, 4.4, 5.9], "range": [5.1, 4.2, 3.6], "range_without_RPBE": [5.1, 4.2, 3.6]}}}, "in_rev-vdW-DF2": {"apart": {"SiHCH2CHCH2*": "C to 1 Si (×2); Si to 1 Co and 1 Si", "CH2CHCH2*": "C to 1 Co and 1 Si; C to 1 Co; C to 1 Si", "SiH*": "Si to 2 Co and 4 Si"}, "along_the_path": {"before": {"eV_against_the_top_on_the_structures_mesh": -0.41, "parting_C6–Si9_Å": 2.0, "bonded": "C to 1 Si; Si to 1 Co and 1 Si"}, "top": {"eV_against_the_top_on_the_structures_mesh": 0.0, "parting_C6–Si9_Å": 2.8, "bonded": "C to 1 Si; Si to 1 Co and 2 Si"}, "after": {"eV_against_the_top_on_the_structures_mesh": -0.95, "parting_C6–Si9_Å": 3.33, "bonded": "C to 1 Si; C to 1 Co (×2); Si to 2 Co and 4 Si"}}, "at_the_top": {"bonds_to_the_slab_Å": {"C1–Si(s)": [1.98], "Si9–Co(s)": [2.21], "Si9–Si(s)": [2.39, 2.6]}, "own_bonds_Å": {"C1–C4": 1.47, "C4–C6": 1.35, "Si9–H10": 1.49}, "bader_charge_e": -0.37, "bader_charges_e": {"C1": -0.56, "C4": -0.01, "C6": -0.11, "Si9": 0.78}, "work_function_eV": {"clean": 5.09, "with_it": 4.57}, "d_band_centre_of_the_bonded_atoms_when_clean_eV": -1.17, "largest_move_of_a_slab_atom_Å": 0.2, "wavenumbers_cm-1": "161i 46 91 124 146 195 272 322 386 407 454 512 694 735 866 930 974 1012 1054 1182 1275 1373 1410 1574 2122 2928 2991 3029 3037 3131", "structure_Å": "C1 0.00 0.00 1.97; H2 -0.93 0.59 2.03; H3 -0.22 -1.06 2.18; C4 1.04 0.56 2.84; H5 1.10 1.65 2.89; C6 1.97 -0.17 3.51; H7 2.70 0.30 4.16; H8 1.91 -1.27 3.54; Si9 3.89 -0.49 1.49; H10 4.70 -0.43 2.74; Si(s) 0.57 0.12 0.08; Co(s) 2.49 -1.27 -0.05; Si(s) 2.94 1.11 0.00; Si(s) 4.36 -2.62 0.05"}}, "doubts": ["Some of these results are doubtful; see the notes after them."], "notes_on_the_results": {"doubts": ["SiHCH2CHCH2* moves an atom of the slab by 0.8 Å, so it doesn't simply lie on the face as that was cut."]}, "run_times": ["a search for a fragment's poses with the learned potential PET-MAD (100 atoms): 788 s on 16 vCPUs (AMD EPYC).", "a search for a step's saddles with the learned potential PET-MAD (100 atoms): 1,675 s on 16 vCPUs (AMD EPYC).", "rev-vdW-DF2 search for a saddle and its ends in our DFT code, with the learned potential PET-MAD choosing the steps, 2 runs (100 atoms): 1,125 to 1,298 s each on 16 vCPUs (AMD EPYC, Intel Xeon).", "rev-vdW-DF2 relaxation of a slab in our DFT code (90 atoms): 25 s on 16 vCPUs (AMD EPYC).", "rev-vdW-DF2 single point on a slab in our DFT code, with a search for lower electronic states, 3 runs (90 to 100 atoms): 59 to 470 s each on 16 vCPUs (AMD EPYC, Intel Xeon).", "r²SCAN+rVV10 single point on a slab in our DFT code, with a search for lower electronic states, 2 runs (90 to 100 atoms): 132 to 338 s each on 16 vCPUs (AMD EPYC, Intel Xeon).", "optB88-vdW single point on a slab in our DFT code, with a search for lower electronic states, 2 runs (90 to 100 atoms): 73 to 154 s each on 16 vCPUs (Intel Xeon).", "RPBE single point on a slab in our DFT code, with a search for lower electronic states, 2 runs (90 to 100 atoms): 38 to 51 s each on 16 vCPUs (AMD EPYC).", "searches for saddles and their ends with a learned potential, and not DFT (100 atoms): 22 s on one shared H100.", "rev-vdW-DF2 force constants of an adsorbate by finite differences in our DFT code, 2 runs (100 atoms): 869 to 1,612 s each on 16 vCPUs (Intel Xeon)."]}